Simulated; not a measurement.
{"formula": "AgBiCu2F8", "space_group": "I422", "property": "surface energy and band edges", "of": {"face": "(0 0 1)", "termination": "half a plane of Cu, with 4 F at 1.31 Å beneath it as cut"}, "method": {"name": "r²SCAN on a slab, with HSE06 for the band edges that are marked so", "program": "dft", "known_error": "Magnets with a gap are untested, and on ten faces of other crystals ionisation energies were on average 0.8 eV too low in r²SCAN and 0.4 eV off in HSE06, and up to 1.7 and 1.1 too low."}, "notes": ["The slab was started in the crystal's magnetic order, and no other was tried at the face.", "The moments are sizes, for each element's outermost atoms, however deep those lie. Each is within a sphere whose radius is about 0.4 of its atom's shortest bond, so a change in that bond at the face changes the value by that alone.", "The cut leaves half of one plane on each side, and a face that ends in a whole plane can have very different values.", "The cut breaks 13.0 Cu–F (1.89 Å) bonds per nm², for the two new faces together.", "The slab's atoms weren't shaken in DFT, so any distortion that orders the orbitals at the face may have been missed. In our tests with a U on six faces whose ions have a choice of orbitals, shaking lowered two surface energies, by 12 and 23%.", "The slab is bare and stoichiometric. A learned potential (PET-OMat) chose its cut and starting positions, from which r²SCAN relaxed it, with its middle held. A reconstruction may have been missed.", "The remaining notes are on the crystal's structure and ground state.", "With spin–orbit coupling a gap in r²SCAN is usually too narrow, so it needn't be nearer the real one than the gap without.", "r²SCAN can choose the wrong magnetic order, or give one to a crystal that really has none."], "caution": "The crystal's structure or ground state is in some doubt; see the notes after the results.", "structure": {"cell": {"a": 5.546, "c": 10.474}, "sites": [["Ag", "2a", 0, 0, 0], ["Bi", "2b", 0, 0, 0.5], ["Cu", "4d", 0, 0.5, 0.25], ["F", "16k", 0.1623, 0.3146, 0.625]], "relaxed_in": "r²SCAN", "starting_structure": "a calculated one, made by putting other elements into a structure from the Materials Project or the Crystallography Open Database and relaxing it with the learned potential PET-OMat", "slab": {"atoms": 48, "thickness_A": 20.9, "surface_cell": {"a": 5.55, "b": 5.55, "gamma": 90.0}}}, "values": {"surface_energy_J_per_m2": 0.53, "ionisation_energy_eV": 6.88, "electron_affinity_eV": 5.35, "ionisation_energy_hse06_eV": 7.87, "electron_affinity_hse06_eV": 3.96, "gap_at_face_eV": 1.52, "tensile_surface_stress_averaged_over_directions_N_per_m": -1.3, "outer_atoms_move_out_from_slab_middle_A": {"Cu": -0.99}, "moment_within_spheres_of_topmost_atoms_μB": {"Cu": 0.73}, "their_moment_within_spheres_in_the_crystal_μB": {"Cu": 0.75}}, "ground_state": {"method": "r²SCAN", "program": "dft", "energy_above_hull_meV_per_atom": 1, "magnetic_order": "antiferromagnetic"}, "notes_on_the_results": {"notes": ["Relaxing forms new Cu–F bonds of 1.87 Å in place of severed ones.", "The values leave out spin–orbit coupling, which takes the crystal's gap from 1.52 to 1.31 eV, and can move both band edges.", "The remaining notes are on the crystal's structure and ground state.", "Without a U, the gap in r²SCAN of a compound with moments on an open d shell can be several times too narrow."]}, "run_times": {"this_property": ["The learned potential PET-OMat, first guess at the structure, which DFT may not use (24 atoms): 17 s on 4 vCPUs (AMD EPYC).", "The learned potential PET-OMat, screening and relaxations of candidate slabs, 4 runs: from 2.1 min (at most 96 atoms, 1 face) to 8.8 min (at most 187 atoms, 4 faces) on 16 vCPUs (AMD EPYC), summing to 22 min.", "r²SCAN relaxation in a fixed cell, 5 runs (spin-polarised, cell with vacuum): from 20 s (24 atoms, 9 k-points, 4 steps) to 5.7 min (144 atoms, 6 k-points, 7 steps) on 16 vCPUs (AMD EPYC), summing to 12 min.", "r²SCAN single point, 9 runs (spin-polarised): from 24 s (24 atoms, 126 k-points) to 3.9 min (120 atoms, 8 k-points, cell with vacuum) on 16 vCPUs (AMD EPYC), summing to 17 min.", "r²SCAN single point, 5 runs (24 atoms, spin-polarised): from 33 s (9 k-points, cell with vacuum) to 90 s (48 k-points) on 4 vCPUs (AMD EPYC), summing to 4.7 min.", "r²SCAN single point, 2 runs (120 atoms, 50 k-points, spin-polarised, cell with vacuum): 9.3 to 20 min each on 32 vCPUs.", "r²SCAN single point with band energies, 2 runs (spin-polarised, cell with vacuum): 81 s (48 atoms, 16 k-points, bands at 28 k-points) and 8.6 min (144 atoms, 6 k-points, bands at 14 k-points) on 16 vCPUs (AMD EPYC).", "r²SCAN single point with band energies (24 atoms, 32 k-points, bands at 1 k-point, spin-polarised): 30 s on 4 vCPUs (AMD EPYC).", "HSE06 single point with band energies (24 atoms, 32 k-points, bands at 3 k-points, spin-polarised): 2.4 min on 16 vCPUs (AMD EPYC).", "HSE06 single point, 2 runs (spin-polarised, cell with vacuum): 1.8 min (24 atoms, 9 k-points) and 4.8 min (96 atoms, 2 k-points) on 16 vCPUs (AMD EPYC).", "Together these used 35 vCPU-hours.", "These runs were for 4 cuts of its faces together."]}}